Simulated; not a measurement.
{"series": "A molecule breaks one of a surface atom's bonds (the etchant: HF; the proton's relay: a group of the surface; the surface: amorphous SiO₂ with 1.4 free OH per nm²; the site: 1; the bond: to *O (a back bond); the atom's bonds to the solid: 3)", "what_changes": "the atom's end groups", "about": "These values are gathered from the members' own records, and the series may have further members that aren't given here. A pair of members is compared in the methods that have both. The methods disagree on it if two put it in opposite orders, each by more than any stated margin, and it's otherwise too close to tell if one is within that margin. Signs are counted likewise. A percentage is null where the mean size is within the margin. Agreement between methods doesn't show that they're right.", "quantities": [{"quantity": "the barrier from the lowest earlier minimum on the surface to the saddle, in eV", "methods_and_checks": ["Plane-wave PAW DFT on slabs in VASP 6.6.1, with no zero-point terms. A learned potential proposed the structures, r²SCAN+rVV10 converged them, and any other method is a single point on those. Where 17 saddles from the same search were set against experiments, mostly for small molecules on silicon and metals, r²SCAN+rVV10's energy from the gas was off by 0.38 eV on average (70% of their mean size), and too low in 16. Against seven measured activation energies of eliminations from silanes, halodisilanes and germanes in the gas, r²SCAN+rVV10 with zero-point terms was off by 0.18 eV on average (8%), and missed our mark on the changes between like reactions (0.28 eV off, or about 100% of their mean size). On those molecules ωB97M-V (7%) and CCSD(T) (5%) met our marks. The highest step of one atom's removal didn't predict the measured activation energies of eight whole etches of Si and SiO₂, and missed our mark. Three of those, all by halogens or their atoms, had a stage for which no path to a stable product was found, and the other five were off by 0.8 eV on average (about 80%). These checks, and any counts of repeated searches, are from calculations in our DFT code, another code. The quickest 26 of 28 steps that were searched afresh in both codes had the same sort of outcome, though in one a search found only a part of the path. Their r²SCAN+rVV10 barriers and other energies differed by a mean 0.018 eV (under 2%), and by at most 0.05 eV but for two reaction energies (0.13 and 0.28 eV), whose searches probably found different products. The other 2 weren't compared. RPBE has no dispersion term, so can put a state that dispersion binds, as it does a large adsorbed molecule, far too high. The methods' agreement is therefore also counted without it. A value “on a cluster” is a hybrid's on the slab, corrected to the named method on a cluster that is cut from it, and so isn't independent of that hybrid's."], "members": [{"note": "Its own record lists a doubt.", "r²SCAN+rVV10": 1.54, "HSE06-D3(BJ)": 1.65, "rev-vdW-DF2": 1.64, "RPBE": 1.74}, {"note": "Its own record lists a doubt.", "r²SCAN+rVV10": 1.55, "HSE06-D3(BJ)": 1.66, "rev-vdW-DF2": 1.59, "RPBE": 1.75, "ωB97M-V on a cluster": 1.66}]}, {"quantity": "the largest rise on the whole way from the reactants to the products, any desorption included, in eV", "methods_and_checks": ["Plane-wave PAW DFT on slabs in VASP 6.6.1, with no zero-point terms. A learned potential proposed the structures, r²SCAN+rVV10 converged them, and any other method is a single point on those. Where 17 saddles from the same search were set against experiments, mostly for small molecules on silicon and metals, r²SCAN+rVV10's energy from the gas was off by 0.38 eV on average (70% of their mean size), and too low in 16. Against seven measured activation energies of eliminations from silanes, halodisilanes and germanes in the gas, r²SCAN+rVV10 with zero-point terms was off by 0.18 eV on average (8%), and missed our mark on the changes between like reactions (0.28 eV off, or about 100% of their mean size). On those molecules ωB97M-V (7%) and CCSD(T) (5%) met our marks. The highest step of one atom's removal didn't predict the measured activation energies of eight whole etches of Si and SiO₂, and missed our mark. Three of those, all by halogens or their atoms, had a stage for which no path to a stable product was found, and the other five were off by 0.8 eV on average (about 80%). These checks, and any counts of repeated searches, are from calculations in our DFT code, another code. The quickest 26 of 28 steps that were searched afresh in both codes had the same sort of outcome, though in one a search found only a part of the path. Their r²SCAN+rVV10 barriers and other energies differed by a mean 0.018 eV (under 2%), and by at most 0.05 eV but for two reaction energies (0.13 and 0.28 eV), whose searches probably found different products. The other 2 weren't compared. RPBE has no dispersion term, so can put a state that dispersion binds, as it does a large adsorbed molecule, far too high. The methods' agreement is therefore also counted without it. A value “on a cluster” is a hybrid's on the slab, corrected to the named method on a cluster that is cut from it, and so isn't independent of that hybrid's."], "members": [{"note": "Its own record lists a doubt.", "r²SCAN+rVV10": 1.54, "HSE06-D3(BJ)": 1.65, "rev-vdW-DF2": 1.64, "RPBE": 1.74}, {"note": "Its own record lists a doubt.", "r²SCAN+rVV10": 1.55, "HSE06-D3(BJ)": 1.66, "rev-vdW-DF2": 1.59, "RPBE": 1.75, "ωB97M-V on a cluster": 1.66}]}, {"quantity": "the saddle's energy from the gas, in eV", "methods_and_checks": ["Plane-wave PAW DFT on slabs in VASP 6.6.1, with no zero-point terms. A learned potential proposed the structures, r²SCAN+rVV10 converged them, and any other method is a single point on those. Where 17 saddles from the same search were set against experiments, mostly for small molecules on silicon and metals, r²SCAN+rVV10's energy from the gas was off by 0.38 eV on average (70% of their mean size), and too low in 16. Against seven measured activation energies of eliminations from silanes, halodisilanes and germanes in the gas, r²SCAN+rVV10 with zero-point terms was off by 0.18 eV on average (8%), and missed our mark on the changes between like reactions (0.28 eV off, or about 100% of their mean size). On those molecules ωB97M-V (7%) and CCSD(T) (5%) met our marks. The highest step of one atom's removal didn't predict the measured activation energies of eight whole etches of Si and SiO₂, and missed our mark. Three of those, all by halogens or their atoms, had a stage for which no path to a stable product was found, and the other five were off by 0.8 eV on average (about 80%). These checks, and any counts of repeated searches, are from calculations in our DFT code, another code. The quickest 26 of 28 steps that were searched afresh in both codes had the same sort of outcome, though in one a search found only a part of the path. Their r²SCAN+rVV10 barriers and other energies differed by a mean 0.018 eV (under 2%), and by at most 0.05 eV but for two reaction energies (0.13 and 0.28 eV), whose searches probably found different products. The other 2 weren't compared. RPBE has no dispersion term, so can put a state that dispersion binds, as it does a large adsorbed molecule, far too high. The methods' agreement is therefore also counted without it. A value “on a cluster” is a hybrid's on the slab, corrected to the named method on a cluster that is cut from it, and so isn't independent of that hybrid's."], "members": [{"note": "Its own record lists a doubt.", "r²SCAN+rVV10": 0.9, "HSE06-D3(BJ)": 1.07, "rev-vdW-DF2": 1.04, "RPBE": 1.56, "ωB97M-V on a cluster": 1.09}, {"note": "Its own record lists a doubt.", "r²SCAN+rVV10": 1.1, "HSE06-D3(BJ)": 1.27, "rev-vdW-DF2": 1.21, "RPBE": 1.65, "ωB97M-V on a cluster": 1.28}]}, {"quantity": "the adsorption energy, in eV", "methods_and_checks": ["Plane-wave PAW DFT on slabs in VASP 6.6.1, with no zero-point terms. A learned potential proposed the structures, r²SCAN+rVV10 converged them, and any other method is a single point on those. Where 17 saddles from the same search were set against experiments, mostly for small molecules on silicon and metals, r²SCAN+rVV10's energy from the gas was off by 0.38 eV on average (70% of their mean size), and too low in 16. Against seven measured activation energies of eliminations from silanes, halodisilanes and germanes in the gas, r²SCAN+rVV10 with zero-point terms was off by 0.18 eV on average (8%), and missed our mark on the changes between like reactions (0.28 eV off, or about 100% of their mean size). On those molecules ωB97M-V (7%) and CCSD(T) (5%) met our marks. The highest step of one atom's removal didn't predict the measured activation energies of eight whole etches of Si and SiO₂, and missed our mark. Three of those, all by halogens or their atoms, had a stage for which no path to a stable product was found, and the other five were off by 0.8 eV on average (about 80%). These checks, and any counts of repeated searches, are from calculations in our DFT code, another code. The quickest 26 of 28 steps that were searched afresh in both codes had the same sort of outcome, though in one a search found only a part of the path. Their r²SCAN+rVV10 barriers and other energies differed by a mean 0.018 eV (under 2%), and by at most 0.05 eV but for two reaction energies (0.13 and 0.28 eV), whose searches probably found different products. The other 2 weren't compared. RPBE has no dispersion term, so can put a state that dispersion binds, as it does a large adsorbed molecule, far too high. The methods' agreement is therefore also counted without it. A value “on a cluster” is a hybrid's on the slab, corrected to the named method on a cluster that is cut from it, and so isn't independent of that hybrid's."], "members": [{"note": "Its own record lists a doubt.", "r²SCAN+rVV10": -0.65, "HSE06-D3(BJ)": -0.58, "rev-vdW-DF2": -0.59, "RPBE": -0.18}, {"note": "Its own record lists a doubt.", "r²SCAN+rVV10": -0.45, "HSE06-D3(BJ)": -0.38, "rev-vdW-DF2": -0.39, "RPBE": -0.1, "ωB97M-V on a cluster": -0.38}]}, {"quantity": "the reaction energy, in eV", "methods_and_checks": ["Plane-wave PAW DFT on slabs in VASP 6.6.1, with no zero-point terms. A learned potential proposed the structures, r²SCAN+rVV10 converged them, and any other method is a single point on those. Where 17 saddles from the same search were set against experiments, mostly for small molecules on silicon and metals, r²SCAN+rVV10's energy from the gas was off by 0.38 eV on average (70% of their mean size), and too low in 16. Against seven measured activation energies of eliminations from silanes, halodisilanes and germanes in the gas, r²SCAN+rVV10 with zero-point terms was off by 0.18 eV on average (8%), and missed our mark on the changes between like reactions (0.28 eV off, or about 100% of their mean size). On those molecules ωB97M-V (7%) and CCSD(T) (5%) met our marks. The highest step of one atom's removal didn't predict the measured activation energies of eight whole etches of Si and SiO₂, and missed our mark. Three of those, all by halogens or their atoms, had a stage for which no path to a stable product was found, and the other five were off by 0.8 eV on average (about 80%). These checks, and any counts of repeated searches, are from calculations in our DFT code, another code. The quickest 26 of 28 steps that were searched afresh in both codes had the same sort of outcome, though in one a search found only a part of the path. Their r²SCAN+rVV10 barriers and other energies differed by a mean 0.018 eV (under 2%), and by at most 0.05 eV but for two reaction energies (0.13 and 0.28 eV), whose searches probably found different products. The other 2 weren't compared. RPBE has no dispersion term, so can put a state that dispersion binds, as it does a large adsorbed molecule, far too high. The methods' agreement is therefore also counted without it. A value “on a cluster” is a hybrid's on the slab, corrected to the named method on a cluster that is cut from it, and so isn't independent of that hybrid's."], "members": [{"note": "Its own record lists a doubt. It's to the lowest product found, which is at another bond or site than the path. The path's own is -1.48 eV in r²SCAN+rVV10.", "r²SCAN+rVV10": -2.13, "HSE06-D3(BJ)": -2.04, "rev-vdW-DF2": -1.77, "RPBE": -1.4}, {"note": "Its own record lists a doubt. It's to the lowest product found, which is at another bond or site than the path. The path's own is -1.28 eV in r²SCAN+rVV10.", "r²SCAN+rVV10": -2.01, "HSE06-D3(BJ)": -1.93, "rev-vdW-DF2": -1.69, "RPBE": -1.38}]}]}